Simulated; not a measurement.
{"formula": "SrCaAl", "space_group": "Pnma", "property": "plasma frequency and Fermi velocity", "method": {"name": "r²SCAN", "program": "The DFT code and BoltzTraP2 26.3.1", "known_error": "In our tests on 28 metals, its plasma frequencies missed the measured ones by 13% in the median and were mostly too high, most of all in the magnets Fe and FeSn, at 1.7 and 2.6 times the measured."}, "notes": ["BoltzTraP2 interpolated the bands from 240 irreducible k-points. The sums over the Fermi surface are at 300 K, without spin–orbit coupling. The plasma frequency is Drude's, unscreened. All electrons are taken to have one mean free path λ, which isn't calculated. Correlations that make electrons heavier are left out.", "These are the figures of the magnetic order that is given, and can change much with that order."], "caution": "The crystal's structure or ground state is in some doubt; see the notes after the results.", "structure": {"cell": {"a": 8.024, "b": 5.243, "c": 9.971}, "sites": [["Sr", "4c", 0.0281, 0.25, 0.186], ["Ca", "4c", 0.154, 0.25, 0.5655], ["Al", "4c", 0.2553, 0.25, 0.8829]], "relaxed_in": "r²SCAN", "starting_structure": "a calculated one from the Alexandria database"}, "values": {"plasma_frequency_eV": 1.76, "rms_fermi_velocity_1e5_m_per_s": 2.42, "resistivity_times_mean_free_path_1e-16_ohm_m2": 42.2, "lowest_plasma_frequency_eV": 0.8, "highest_plasma_frequency_eV": 2.58, "resistivity_times_mean_free_path_along_best_axis_1e-16_ohm_m2": 19.9, "resistivity_times_mean_free_path_along_worst_axis_1e-16_ohm_m2": 153}, "ground_state": {"method": "r²SCAN", "program": "dft", "energy_above_hull_meV_per_atom": 48, "magnetic_order": "antiferromagnetic"}, "notes_on_the_results": {"notes": ["The plasma frequency is 2.58 eV along b, 1.42 along a and 0.80 along c, with a root mean square of 1.76. On their own k-mesh, these sums have 0.71 states per eV and atom at the Fermi level.", "The resistivity times λ is 19.9 × 10⁻¹⁶ Ω m² along b, 69.7 along a and 153 along c, with a harmonic mean of 42.2.", "The remaining notes are on the crystal's structure and ground state.", "DFT often gives a metal weak moments that the real one lacks, so this one's may not be real."]}, "run_times": {"this_property": ["r²SCAN single point with band energies, 5 runs (12 atoms, 224 k-points, spin-polarised): from 26 s (bands at 45 k-points) to 2.5 min (bands at 320 k-points) on 16 vCPUs, summing to 8.0 min.", "BoltzTraP2, band interpolation and Boltzmann transport, 3 runs (12 atoms): from 3 s (16 bands, 45 irreducible k-points) to 4 s (18 bands, 240 irreducible k-points) on 4 vCPUs (Intel Xeon), summing to 10 s.", "Together these used 2.1 vCPU-hours."]}}